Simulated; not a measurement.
{"formula": "Ti3Co2Au3", "space_group": "P-62m", "property": "magnetic ground state among collinear orders", "method": {"name": "r²SCAN", "program": "dft", "known_error": "On metals of V to Ni other than oxides and halides in our tests, it told rightly whether a magnet has a net moment or is an antiferromagnet in 82 of 96, made strong magnets' net moments 14% too large on average, and gave moments to 13 of 22 that have no magnetic order. Its competing phases and elements may have used any of our builds. Put on one zero, their energies agreed within 0.13 meV per atom in nine of ten, but about one magnetic run in fifty ended in another state."}, "notes": ["The moments are spins alone, and a site's is that within a sphere whose radius is about 0.4 of its atom's shortest bond.", "The values with spin–orbit coupling rest on a further run, with no atom moved and the spins started along c. All the others leave it out.", "The polarisation is averaged over about 0.1 eV.", "Moments that are too large can reverse the polarisation's sign, as they do in iron.", "r²SCAN puts the magnetic metals Cr, Fe and Co too low in energy beside many of their compounds, so one that has been made can seem unstable, most of all where that element is among its competing phases.", "In our tests r²SCAN made most magnetic metals' net moments too large, a few by over half. A weak moment can be several times too large, and even a large one may not be real."], "caution": "Some of these results are doubtful; see the notes after them.", "values": {"magnetic_order": "ferrimagnetic", "kind_of_order_is_decided_in_this_method": true, "net_moment_μB_per_formula_unit": 0.06, "magnetisation_T": 0.006, "site_moments_μB": {"Ti": 0.39, "Co": -0.87}, "spin_polarisation_at_fermi_level_percent": 24, "with_spin_orbit": {"sizes_of_spin_moments_μB": {"Ti": 0.37, "Co": 0.84}, "net_spin_moment_μB_per_formula_unit": 0.06}, "without_it_on_the_same_k_points": {"sizes_of_spin_moments_μB": {"Ti": 0.38, "Co": 0.85}, "net_spin_moment_μB_per_formula_unit": 0.11}, "list_of_orders": [{"order": "the ground state's order (spins opposed in all of the Co–Ti pairs at 2.53 Å, none of the Co–Co pairs at 2.98 Å and none at 3.94 Å)", "energy_meV_per_magnetic_atom": 0}, {"order": "spins opposed in none of the Co–Co pairs at 2.98 Å and all at 3.94 Å (no moment on Ti)", "energy_meV_per_magnetic_atom": 7.9}, {"order": "spins opposed in all of the Co–Co pairs at 2.98 Å and all at 3.94 Å (no moment on Ti and 0.3 μB on Co)", "energy_meV_per_magnetic_atom": 49}]}, "structure": {"cell": {"a": 6.824, "c": 2.987}, "sites": [["Ti", "3f", 0.421, 0, 0], ["Co", "2d", "1/3", "2/3", 0.5], ["Au", "3g", 0.7629, 0, 0.5]], "relaxed_in": "r²SCAN", "starting_structure": "a calculated one from the Alexandria database"}, "ground_state": {"method": "r²SCAN", "program": "dft", "energy_above_hull_meV_per_atom": 36}, "notes_on_the_results": {"notes": ["By their coarse meshes of k-points, the list's energies can be several meV off.", "The sites' moments are largely cancelled by an opposed spin that is spread over the other atoms and between them.", "This is the lowest state found from 11 collinear starts. The list's distances and energies, per Co, are from rougher runs with fewer k-points, on the structure relaxed from parallel spins. Some spins of a parallel start turned over by themselves, so there is no relaxed parallel state to compare with. The list leaves out further states, from +50 up."]}}